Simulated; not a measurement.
{"formula": "Li3Sm2DySe6", "space_group": "C2/m", "property": "refractive index and optical absorption", "method": {"name": "r²SCAN by independent particles, moved to HSE06's gap, without excitons, local fields, phonons or spin–orbit coupling", "program": "our DFT code", "known_error": "We have no test with 4f electrons held in the core, and in our tests on 54 other crystals with direct gaps over 1.2 eV, it missed the refractive index measured below the gap by 3% on average."}, "notes": ["The 4f electrons of Sm and Dy are held in the core, so every transition from or to them is missing, and the real crystal can absorb light below these onsets.", "The onsets share the error of HSE06's gap. In our tests on six semiconductors with 4f electrons in the core, HSE06's gap was narrower than the measured one, mostly an edge of absorption, by 0.35 eV on average and by up to 0.6.", "Coordinates of k are in the reciprocal axes of the conventional cell.", "The remaining notes are on the crystal's structure and ground state.", "Sm and Dy are calculated as trivalent, with their 4f electrons held in the core, so those moments and levels are left out. Their PAW files are pslibrary's, regenerated with an added f projector that was set by agreement with VASP.", "Sm's empty 4f level may really lie below the conduction band, and narrow the gap.", "The gap in r²SCAN is typically 20 to 30% too narrow, by our tests."], "caution": "Some of these results are doubtful; see the notes after them.", "values": {"refractive_index_at_long_wavelengths": 2.48, "electronic_permittivity": 6.17, "refractive_index_at_589_nm": 2.67, "refractive_index_at_589_nm_by_polarisation": {"perpendicular to the ab plane": 2.57, "along a": 2.72, "along b": 2.72}, "birefringence_at_long_wavelengths": 0.111, "birefringence_at_589_nm": 0.15, "abbe_number": null, "onset_of_direct_absorption_at_1_per_μm_eV": 3.32, "onset_above_band_gap_eV": 1.08, "onset_of_direct_absorption_at_10_per_μm_eV": 3.38, "direct_absorption_at_589_nm_per_μm": 0, "efficiency_of_an_ideal_solar_cell_0.5_μm_thick_by_direct_absorption_percent": 1.5}, "structure": {"cell": {"a": 7.125, "b": 12.343, "c": 6.926, "beta": 110.03}, "sites": [["Li", "2a", 0, 0, 0], ["Li", "4g", 0, 0.3355, 0], ["Sm", "4h", 0, 0.1669, 0.5], ["Dy", "2d", 0, 0.5, 0.5], ["Se", "4i", 0.2563, 0, 0.7532], ["Se", "8j", 0.2487, 0.336, 0.7543]], "relaxed_in": "r²SCAN", "starting_structure": "a calculated one from the Alexandria database"}, "ground_state": {"method": "r²SCAN", "program": "our DFT code", "energy_above_hull_meV_per_atom": 1, "magnetic_order_without_4f_moments": "none"}, "notes_on_the_results": {"notes": ["Every transition is moved up by 0.44 eV, which makes the least direct gap 2.81 eV, as in HSE06. The band gap in HSE06 is 2.24 eV, and without phonons nothing is absorbed between the two.", "The transition across r²SCAN's least direct gap, at the zone-boundary point k = (0.5, 0.5, −0.5), is forbidden or nearly so: its Kane energy 2|p|²/m is under 0.01 eV. The first transition at that point whose mean Kane energy is 1 eV or more lies 0.54 eV higher.", "Direct absorption that is under 1 per μm, but can still matter in a thick piece, begins at the least direct gap of 2.81 eV.", "The polarisations' onsets lie close together: their spread, from where one reaches 1 per μm to where all do, is 0.02 eV.", "Up to 10 eV, the mean ε₂, smoothed by 0.1 eV, has peaks of 12 at 3.9 eV and 11 at 6.2 eV.", "The mean index rises by 0.1712 from 656 to 486 nm, for an Abbe number of 9.8, which doesn't count, since with phonons the crystal would absorb some of that light across its indirect gap.", "Sunlight (AM1.5G) offers 10.0 mA/cm² above the band gap of 2.24 eV, of which a film 500 nm thick on a mirror, with no reflection at its front, absorbs 0.9 by direct transitions. With only the radiative loss of a perfect absorber with that gap, a film's efficiency would be 1.5%. With so indirect a gap a real film also absorbs with a phonon's help, as silicon does, and could be far more efficient."]}, "run_times": {"this_property": ["Our DFT code, HSE06 single point with band energies (12 atoms, 36 k-points, bands at 3 k-points): 2.1 min on 16 vCPUs (Intel Xeon).", "Our DFT code, r²SCAN single point with independent-particle optics (12 atoms, 4×4×4 k-mesh, 137 bands, k·p interpolation between the k-points): 2.2 min on 4 vCPUs (Intel Xeon).", "Our DFT code, r²SCAN single point with independent-particle optics (12 atoms, 4×4×4 k-mesh, 1 k-point for the optics, 36 empty bands): 28 s on 4 vCPUs (Intel Xeon).", "Together these used 44 vCPU-minutes."]}}